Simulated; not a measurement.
{"formula": "Ti4Ni2O", "space_group": "Fd-3m", "property": "barrier to an atom's migration", "of": {"atom": "O", "mechanism": "vacancy", "path": "the easiest"}, "method": {"name": "r²SCAN in a supercell, on paths from nudged elastic bands in the learned potential PET-OMat", "program": "The DFT code, with UPET 0.3.1 and ASE 3.30 for the paths"}, "notes": ["The barrier is the least energy, above the lowest form of one isolated vacancy, at which the hops that were found join into an endless path. The energy to make the vacancy, its binding to other defects, and zero-point motion are left out.", "The supercell has 112 atoms and repeats every 11.3 Å, with the crystal's lattice held. The vacancy is neutral, since the crystal is a metal.", "The potential's own figures come from structures that the learned potential PET-OMat relaxed and DFT didn't. The potential was trained on PBE.", "The search follows a limited number of forms and hops, and can miss a lower path.", "Fixed settings of the search for hops, unless a run says otherwise: BFGS relaxes the defect's forms to 0.015 eV/Å or for 150 steps, whichever comes first. Each hop is first relaxed halfway along, in up to 5 of the roomiest ways past the atoms in between. Only hops that may bear on a barrier, and a few more, get a band, by one of those ways. Another way gets one only if its middle lies below that band's top, so a lower way can be missed. A band starts with 5 to 9 images between its ends, and has springs of 1 eV/Å² and the improved tangent. FIRE moves it to 0.3 eV/Å or for 25 steps, and then, with its top image climbing and looser limits for the others, to 0.04 eV/Å or for 80 steps. A band that passes a resting place is split there. A top image that hasn't settled is then moved on its own, by BFGS. A hop is given up if its ends relax to other places, if over 0.12 eV/Å is left on its top image, or if an atom jumps over 2.2 Å between images. In a larger cell BFGS relaxes each form and saddle to 0.01 eV/Å or for 110 steps, with a saddle kept from moving along its band. Any band still running 120 minutes into the search is stopped, and so is any relaxation at 180 minutes.", "Fixed settings of DFT's correction of a hop: it takes up to 10 quasi-Newton steps, which start from the potential's force constants and move no atom over 0.2 Å. They end once the next is predicted to change the energy by under 0.02 eV, or 0.06 after the last that is allowed, and that change is added. A saddle whose first forces reach 0.15 eV/Å (rms) is also tested by a step off it, if any step is left.", "The remaining notes are on the crystal's structure and ground state.", "r²SCAN can give a metal moments that are too large, or that the real one lacks, and can choose the wrong order."], "caution": "Some of these results are doubtful; see the notes after them.", "structure": {"origin_choice": 2, "cell": {"a": 11.285}, "sites": [["Ti", "16c", 0, 0, 0], ["Ti", "48f", 0.4416, 0.125, 0.125], ["Ni", "32e", 0.207, 0.207, 0.207], ["O", "16d", 0.5, 0.5, 0.5]], "relaxed_in": "r²SCAN", "starting_structure": "a measured one from the Crystallography Open Database"}, "values": {"barrier_eV": 3.12, "path_crosses_the_crystal": "in all three directions", "hops_calculated_in_DFT": [{"between": "two O sites", "length_Å": 3.99, "direction": "along ⟨110⟩", "saddle_above_the_lowest_form_eV": 3.12}], "neighbours_of_the_moving_atom": {"at_the_limiting_saddle": "3 Ti at 1.88 to 1.91 Å", "nearest_other_atom_there": "Ti at 2.98 Å", "nearest_Ti_there_had_they_not_moved": "1.65 to 1.75 Å", "nearest_Ti_when_it_is_on_its_lattice_site": "6 at 2.10 Å"}, "by_the_learned_potential_alone": {"barrier_without_size_correction_eV": 3.29, "energies_along_the_limiting_hop_without_size_correction_eV": [0.03, 1.51, 3.29, 2.46, 1.08, 0.66, 1.06, 2.41, 3.28, 1.56, 0.0], "limiting_hop_bows_by_Å": 1.3}}, "ground_state": {"method": "r²SCAN", "program": "dft", "energy_above_hull_meV_per_atom": 0, "magnetic_order": "ferromagnetic"}, "notes_on_the_results": {"notes": ["The barrier isn't corrected for the strain between the defect and its periodic copies, which is often worth 0.1 eV. The potential's correction, from a cell of 224 atoms (16.0 Å), wasn't applied, since not every form and saddle could be followed into that cell.", "In the potential, and before any correction for the cell's size, the limiting hop has a resting place on the way, 2.63 eV below the saddle.", "The supercell's net moment is 49.1 μB with the vacancy at rest, and 49.9 at the saddle. Each was started from one pattern of spins, and other states of the spins or orbitals, which weren't searched, could shift the barrier.", "On the potential's vacancy and saddle, r²SCAN found forces of 0.11 eV/Å (rms). Relaxing them in r²SCAN moved atoms by up to 0.08 Å. That took 1 step for the vacancy and 2 steps for the saddle.", "The potential's own barrier is rough, as any over 3 eV is, since a potential learns few cells that are so squeezed. PET-OMat learned the oxides and fluorides of Ni with a Hubbard U. PET-OMat takes no spins as input, and learned mostly from parallel ones.", "In the supercell the potential has 3.29 eV for the saddle that limits its own easiest path, and on the same structures, with no atom moved, a second potential, MACE-MPA-0, has 1.60 eV."]}, "run_times": {"this_property": ["The learned potential PET-OMat, relaxations and nudged elastic bands for a vacancy's hops, then single points of the smaller cell in MACE-MPA-0 (111 atoms, at least 1 path, minima and saddles relaxed again with 223 atoms): 17 min on 16 vCPUs (Intel Xeon).", "The learned potential PET-OMat, finite-difference Hessian to precondition DFT's steps, 2 runs (111 atoms): 2.8 to 2.9 min each on 4 vCPUs (AMD EPYC).", "r²SCAN single point, 2 runs (111 atoms, 54 k-points, spin-polarised): 4.2 to 4.6 min each on 16 vCPUs (AMD EPYC).", "r²SCAN single point, 3 runs (111 atoms, 54 k-points, spin-polarised): 8.2 to 9.2 min each on 32 vCPUs (AMD EPYC), summing to 26 min.", "Together these used 21 vCPU-hours."]}}